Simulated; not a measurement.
{"formula": "TlFeI3", "space_group": "Pnma", "property": "magnetic ground state among collinear orders", "method": {"name": "r²SCAN+U+rVV10 (U = 2.5 eV on Fe)", "program": "dft", "known_error": "On oxides and halides with a U in our tests, it told rightly whether a magnet has a net moment or is an antiferromagnet in 158 of 184, missed measured ordered moments by 0.3 μB on average, and gave an order to 10 of 11 that really have none. Its competing phases and elements may have used any of our builds. Put on one zero, their energies agreed within 0.13 meV per atom in nine of ten, but about one magnetic run in fifty ended in another state."}, "notes": ["The moments are spins alone, and a site's is that within a sphere whose radius is about 0.4 of its atom's shortest bond.", "A label such as I1 counts that element's sites, in the structure's order.", "The values with spin–orbit coupling rest on a further run, with no atom moved and the spins started along c. All the others leave it out.", "In our tests on five chlorides and bromides, the gap in r²SCAN with a U was up to 1.5 eV too narrow.", "With spin–orbit coupling a gap in r²SCAN+U+rVV10 is usually too narrow, so it needn't be nearer the real one than the gap without."], "caution": "Some of these results are doubtful; see the notes after them.", "structure": {"cell": {"a": 9.966, "b": 4.266, "c": 15.858}, "sites": [["Tl", "4c", 0.0512, 0.25, 0.1715], ["Fe", "4c", 0.3392, 0.25, 0.947], ["I", "4c", 0.223, 0.25, 0.7895], ["I", "4c", 0.3286, 0.25, 0.507], ["I", "4c", 0.4767, 0.25, 0.104]], "relaxed_in": "r²SCAN+U+rVV10 (U = 2.5 eV on Fe)", "starting_structure": "a measured one from the Crystallography Open Database"}, "values": {"magnetic_order": "antiferromagnetic", "kind_of_order_is_decided_in_this_method": true, "net_moment_μB_per_formula_unit": 0.0, "site_moments_μB": {"Fe": [3.62, -3.62], "I1": [0.04, -0.04], "I2": [0.05, -0.05], "I3": [0.07, -0.07]}, "with_spin_orbit": {"sizes_of_spin_moments_μB": {"Fe": 3.62}}, "without_it_on_the_same_k_points": {"sizes_of_spin_moments_μB": {"Fe": 3.62}}, "list_of_orders": [{"order": "the ground state's order (spins opposed in none of the Fe–Fe pairs at 4.20 Å, none at 7.29 Å and all at 7.99 Å)", "energy_meV_per_magnetic_atom": -2.6}, {"order": "spins opposed in none of the Fe–Fe pairs at 4.20 Å, all at 7.29 Å and half at 7.99 Å", "energy_meV_per_magnetic_atom": -2.3}, {"order": "spins opposed in all of the Fe–Fe pairs at 4.20 Å, all at 7.29 Å and all at 7.99 Å", "energy_meV_per_magnetic_atom": -2.0}, {"order": "spins opposed in half of the Fe–Fe pairs at 4.20 Å, half at 7.29 Å and half at 7.99 Å", "energy_meV_per_magnetic_atom": -1.4}, {"order": "parallel spins", "energy_meV_per_magnetic_atom": 0}]}, "ground_state": {"method": "r²SCAN+U+rVV10", "program": "dft", "energy_above_hull_meV_per_atom": 0}, "notes_on_the_results": {"notes": ["By their coarse meshes of k-points, the list's energies can be several meV off.", "Spins are parallel out to 7.35 Å, and opposed in all of the Fe–Fe pairs at 7.99 Å and in all at 8.40 Å. The spins form (100) layers 1.8 to 3.2 Å apart, two up and two down.", "This is the lowest state found from 11 collinear starts. The list's distances and energies, per Fe, are from rougher runs with fewer k-points, on the structure relaxed from parallel spins. With the full k-points, and relaxed only where that promised a gain, this state lies 2.7 meV per Fe below parallel spins. Relaxing this order promised next to no gain, so its structure is the one to which the parallel start relaxed. The list leaves out further states, from −1.0 up.", "The electrons with a U may settle in several states, and this is the lowest that a search found in this cell.", "The ground state's band edges weren't searched for again with spin–orbit coupling, so its gap with that may be too wide."]}}